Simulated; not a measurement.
{"material": "amorphous SiO₂/largely crystalline HfO₂ with an oxide layer of 75% Sc and 25% C", "family": "dipole layers between amorphous silica and largely crystalline hafnia", "design": {"dopant": "Sc", "codopant": "C", "share": 25}, "added_cations_1e14_per_cm2": {"C": 1.81, "Sc": 5.44}, "method": "Learned potentials made this structure. NEP89 quenched the two films, and PET-MAD relaxed them, and then, with every mass set to 25 u, melted the middle of the stack at 5000 K, held it at 3200 K for 4.5 ps, cooled it to 1400 K in 9 ps and then to 100 K, and relaxed it. r²SCAN at 500 eV (PAW, Γ point, dipole correction) then relaxed it for up to 12 steps, towards 0.12 eV/Å. Atoms tagged 0 stayed where the potentials put them, and those tagged 2 moved as one body. The undoped stacks' and crystalline oxides' values were calculated beforehand in the DFT code, with the same PAW files. A threshold shift is the vacuum step of a blank, which is the same stack with a layer of HfO₂, less this stack's. In trials with C alone, no chain of bonds joined the silica to the hafnia in 12 of 16 cells. The shift of such a cell is that of two separate faces with the oxide between them, and not of a bonded gate stack. About half of the carbon was free CO₂.", "check_against_measurements": "This method missed its check: for six elements, differences between mean shifts were 0.32 V off, where 0.25 was allowed and predicting no change gives 0.44. That supports a large change's direction, and not its size. The other quantities are unchecked. No measured shift was compared for C. Measured with Sc alone, in other stacks: −0.05 V for a whole film of its oxide, with fixed charge taken out (Adachi et al., ECS Transactions 11(4), 157, 2007).", "limits": "There is no silicon channel, gate metal or fixed charge, and the layer was put at the interface by hand. The potentials have no explicit long-range electrostatics. PET-MAD's energies favour large dipoles more than r²SCAN's do, so it probably exaggerates differences between layers. The slab's free faces can set its gap. The melt's height is fixed by an assumed volume for each oxide, which the added thickness mostly repeats.", "note": "This is one small glass. Its step scatters from glass to glass by 0.6 to 1.2 V, depending on the layer, so only the mean of many is a prediction. A state's shares are as the DFT code divides it among the atoms, and another division would give other shares.", "zero_of_the_shifts": "The blank only adds HfO₂ to HfO₂, which should shift nothing, yet its vacuum step lies 0.26 ± 0.05 V from that of the stack with no layer, for an unknown cause. So the zero of these shifts is unsure by about that much, and those from the blank were mostly more negative than the measured ones. This layer's mean shift is negative from the blank and positive from the stack with no layer, so the calculation doesn't show which way it moves a threshold.", "threshold_shift_of_all_cells_V": {"mean": -0.112, "standard_error": 0.085, "cells": 128, "mean_from_the_stack_with_no_layer": 0.152}, "r2SCAN": {"vacuum_step_hafnia_less_silica_eV": -1.06, "slab_gap_eV": 3.801, "highest_filled_state_shares": {"O": 0.94, "Si": 0.0, "Hf": 0.06, "Sc": 0.0, "C": 0.0}, "lowest_empty_state_shares": {"O": 0.41, "Si": 0.0, "Hf": 0.38, "Sc": 0.21, "C": 0.0}, "threshold_shift_V": -0.794, "largest_force_left_eV_per_angstrom": 0.11, "dopants": {"C": {"effective_coordination_number": 2.95, "oxygen_bond_angstrom": 1.28, "share_of_its_oxygens_on_Si": 0.0, "share_of_its_oxygens_on_Hf": 0.67}, "Sc": {"effective_coordination_number": 4.57, "oxygen_bond_angstrom": 2.069, "share_of_its_oxygens_on_Si": 0.56, "share_of_its_oxygens_on_Hf": 0.52}}, "Si_O_Si_bridges": 40, "oxygens_on_one_Si": 16, "O_O_bonds": 0}, "structure_from_the_learned_potentials": {"cell_angstrom": [10.5, 10.5, 29.0], "elements": "O O O O O O O O O O Si O O Si O Si O Si Si Si O O Si O Si Si O O O O O O O O O Si Si Si Si O O O O Si Si Si Si O O O O O O Si O Si Si Si O Si Si O O O Si O O O O O O O Hf O O Hf O O O Hf Hf O Hf O Hf Hf Hf Hf O Hf O O Hf O O O Hf Hf Hf O O O O O O O O O O O O Hf Hf O Hf Hf O O O Hf O O Hf O O O O O Hf O O O O O O Hf O O Hf O O O O Hf Sc Sc Sc O O O C O O O Sc O O O Sc O O C O Sc O", "tags": "000000101001100110010111001110000001011111110011010100101011101010111111111211222211112211212122112222211112221211221211111121212122122122112222111111111111111111111", "positions_angstrom": [[5.554, 1.892, 6.332], [6.562, 4.452, 5.824], [10.26, 9.547, 7.77], [0.335, 1.472, 8.888], [4.855, 10.169, 7.697], [3.696, 0.195, 5.356], [8.212, 5.079, 12.406], [0.95, 10.071, 5.443], [8.16, 1.859, 14.376], [6.982, 8.707, 7.798], [5.445, 3.518, 6.627], [3.042, 8.959, 13.608], [4.712, 1.278, 11.336], [2.313, 3.588, 6.26], [0.058, 5.784, 8.035], [3.544, 7.166, 9.754], [2.647, 5.006, 12.89], [0.138, 5.9, 6.421], [1.889, 1.726, 8.492], [4.099, 8.354, 12.495], [4.656, 7.613, 8.602], [2.058, 7.14, 9.074], [10.358, 7.514, 14.189], [7.608, 3.716, 10.131], [2.177, 0.62, 5.816], [10.296, 10.442, 9.098], [1.063, 10.035, 18.529], [2.27, 0.904, 12.332], [5.733, 4.209, 12.265], [8.821, 9.131, 5.739], [3.919, 3.954, 6.169], [5.776, 3.847, 8.216], [0.394, 7.495, 6.071], [2.238, 0.575, 7.425], [6.264, 9.827, 5.556], [5.7, 0.029, 11.366], [7.304, 8.705, 6.184], [3.149, 1.652, 11.214], [0.739, 6.232, 9.436], [0.334, 8.146, 12.654], [8.846, 0.327, 9.764], [6.491, 5.769, 10.234], [3.509, 8.255, 10.986], [2.615, 4.778, 11.276], [7.601, 5.665, 6.267], [6.919, 4.729, 9.02], [8.604, 0.211, 11.366], [5.215, 9.562, 12.591], [7.612, 5.646, 7.889], [3.702, 5.716, 10.473], [9.173, 5.46, 5.82], [9.654, 1.021, 12.355], [2.057, 3.175, 7.808], [10.387, 9.056, 6.227], [0.484, 9.548, 10.33], [5.102, 0.3, 6.213], [4.005, 2.389, 16.151], [5.566, 8.991, 8.562], [1.206, 5.073, 10.479], [9.698, 1.832, 13.831], [7.012, 4.677, 11.403], [7.103, 7.134, 5.73], [4.772, 7.054, 13.074], [1.957, 2.213, 5.394], [10.146, 8.396, 11.168], [1.336, 4.87, 5.91], [5.81, 9.61, 10.038], [8.75, 9.088, 11.612], [2.977, 3.237, 11.133], [10.108, 7.087, 10.254], [2.783, 1.226, 9.707], [7.126, 0.654, 11.769], [7.078, 0.859, 15.672], [10.03, 1.516, 17.579], [8.525, 7.216, 20.007], [1.471, 7.283, 22.111], [9.775, 8.353, 17.348], [7.116, 9.3, 18.041], [8.471, 5.918, 23.587], [10.221, 4.618, 23.216], [4.974, 2.034, 22.114], [4.974, 5.915, 23.584], [9.99, 8.173, 19.358], [5.082, 6.894, 19.933], [8.604, 3.088, 17.91], [7.97, 8.393, 16.271], [6.719, 9.867, 23.213], [6.724, 4.622, 23.214], [8.497, 2.006, 19.854], [6.974, 0.376, 19.324], [6.72, 8.394, 21.822], [5.07, 10.164, 19.104], [1.47, 2.033, 22.116], [1.252, 7.177, 19.954], [1.47, 8.723, 23.636], [8.469, 0.665, 23.591], [3.158, 10.08, 18.012], [10.342, 0.966, 19.497], [10.219, 9.869, 23.214], [3.222, 3.144, 21.83], [10.222, 3.144, 21.828], [8.468, 8.724, 23.634], [4.975, 3.475, 23.641], [2.318, 10.307, 16.175], [8.977, 9.964, 19.619], [6.84, 6.973, 17.186], [5.154, 2.327, 20.027], [4.968, 0.665, 23.586], [10.221, 8.394, 21.824], [3.221, 8.396, 21.824], [1.552, 1.974, 19.988], [8.471, 7.282, 22.109], [3.0, 6.382, 19.314], [0.231, 5.954, 14.31], [4.97, 7.283, 22.11], [3.222, 4.618, 23.216], [1.927, 4.405, 18.658], [1.472, 5.914, 23.585], [4.424, 8.989, 16.787], [5.455, 8.138, 18.349], [0.252, 0.86, 14.653], [4.177, 4.624, 19.421], [0.246, 10.18, 16.498], [2.308, 6.502, 17.229], [8.472, 3.475, 23.641], [8.74, 10.265, 15.987], [10.218, 5.866, 21.629], [10.241, 3.364, 13.918], [8.471, 2.032, 22.116], [8.23, 4.116, 16.24], [1.471, 3.472, 23.644], [3.214, 0.617, 21.63], [7.127, 4.346, 18.564], [3.221, 5.867, 21.63], [10.217, 0.616, 21.631], [3.32, 2.848, 19.417], [4.971, 8.723, 23.637], [6.718, 0.617, 21.63], [6.38, 5.036, 16.644], [7.165, 1.535, 17.596], [1.468, 0.664, 23.588], [6.723, 5.867, 21.626], [6.724, 3.145, 21.827], [3.22, 9.87, 23.214], [8.675, 5.026, 14.254], [1.351, 10.09, 13.421], [1.558, 4.335, 14.594], [3.338, 8.301, 18.863], [4.478, 6.213, 17.222], [4.933, 1.163, 15.498], [3.322, 6.134, 16.576], [2.885, 2.897, 15.14], [8.772, 7.393, 14.623], [6.466, 9.498, 15.217], [6.027, 4.58, 20.111], [3.282, 5.677, 15.394], [0.882, 4.208, 16.686], [3.448, 1.81, 17.658], [4.783, 5.228, 13.62], [5.077, 3.54, 16.503], [6.529, 5.388, 14.734], [0.838, 4.255, 17.931], [0.542, 8.73, 15.001], [4.387, 9.746, 15.021], [10.235, 4.146, 18.587]]}, "structure_after_r2SCAN": {"cell_angstrom": [10.5, 10.5, 29.0], "elements": "O O O O O O O O O O Si O O Si O Si O Si Si Si O O Si O Si Si O O O O O O O O O Si Si Si Si O O O O Si Si Si Si O O O O O O Si O Si Si Si O Si Si O O O Si O O O O O O O Hf O O Hf O O O Hf Hf O Hf O Hf Hf Hf Hf O Hf O O Hf O O O Hf Hf Hf O O O O O O O O O O O O Hf Hf O Hf Hf O O O Hf O O Hf O O O O O Hf O O O O O O Hf O O Hf O O O O Hf Sc Sc Sc O O O C O O O Sc O O O Sc O O C O Sc O", "tags": "000000101001100110010111001110000001011111110011010100101011101010111111111211222211112211212122112222211112221211221211111121212122122122112222111111111111111111111", "positions_angstrom": [[5.554, 1.892, 6.332], [6.562, 4.452, 5.824], [10.26, 9.547, 7.77], [0.335, 1.472, 8.888], [4.855, 10.169, 7.697], [3.696, 0.195, 5.356], [8.388, 5.102, 12.252], [0.95, 10.071, 5.443], [8.404, 2.07, 14.207], [6.982, 8.707, 7.798], [5.445, 3.518, 6.627], [3.178, 8.891, 13.554], [4.877, 1.384, 11.148], [2.313, 3.588, 6.26], [0.058, 5.784, 8.035], [3.519, 7.191, 9.698], [2.807, 5.111, 12.758], [0.138, 5.9, 6.421], [1.889, 1.726, 8.492], [4.195, 8.351, 12.389], [4.656, 7.613, 8.602], [2.029, 7.19, 9.04], [10.583, 7.584, 14.066], [7.666, 3.697, 10.066], [2.177, 0.62, 5.816], [10.296, 10.442, 9.098], [1.304, 10.184, 18.299], [2.541, 0.931, 12.315], [5.907, 4.128, 12.26], [8.821, 9.131, 5.739], [3.919, 3.954, 6.169], [5.776, 3.847, 8.216], [0.394, 7.495, 6.071], [2.238, 0.575, 7.425], [6.264, 9.827, 5.556], [5.795, 0.094, 11.292], [7.304, 8.705, 6.184], [3.296, 1.706, 11.132], [0.732, 6.262, 9.418], [0.541, 8.151, 12.529], [8.833, 0.278, 9.734], [6.526, 5.749, 10.244], [3.498, 8.277, 10.929], [2.681, 4.815, 11.174], [7.601, 5.665, 6.267], [6.919, 4.729, 9.02], [8.685, 0.244, 11.348], [5.221, 9.659, 12.501], [7.612, 5.646, 7.889], [3.738, 5.72, 10.324], [9.173, 5.46, 5.82], [9.786, 1.137, 12.178], [2.057, 3.175, 7.808], [10.387, 9.056, 6.227], [0.543, 9.588, 10.306], [5.102, 0.3, 6.213], [4.28, 2.541, 15.886], [5.566, 8.991, 8.562], [1.232, 5.115, 10.458], [9.926, 1.962, 13.626], [7.134, 4.649, 11.359], [7.103, 7.134, 5.73], [4.991, 7.075, 12.832], [1.957, 2.213, 5.394], [10.222, 8.429, 11.135], [1.336, 4.87, 5.91], [5.888, 9.606, 10.022], [8.875, 9.142, 11.682], [3.033, 3.273, 11.052], [10.101, 7.131, 10.216], [2.804, 1.227, 9.686], [7.213, 0.665, 11.79], [7.322, 1.0, 15.436], [10.285, 1.684, 17.309], [8.828, 7.404, 19.728], [1.789, 7.459, 21.822], [9.986, 8.52, 17.112], [7.378, 9.52, 17.761], [8.789, 6.093, 23.297], [10.539, 4.794, 22.926], [5.292, 2.21, 21.825], [5.292, 6.09, 23.294], [10.294, 8.363, 19.098], [5.388, 7.059, 19.657], [8.878, 3.27, 17.641], [8.188, 8.548, 16.018], [7.037, 10.043, 22.924], [7.042, 4.797, 22.924], [8.787, 2.199, 19.581], [7.256, 0.579, 19.053], [7.038, 8.57, 21.532], [5.34, 10.364, 18.848], [1.788, 2.208, 21.826], [1.561, 7.352, 19.676], [1.788, 8.899, 23.347], [8.787, 0.841, 23.301], [3.401, 10.25, 17.75], [10.628, 1.153, 19.232], [10.537, 10.044, 22.925], [3.54, 3.32, 21.54], [10.54, 3.32, 21.538], [8.786, 8.9, 23.344], [5.293, 3.65, 23.351], [2.526, 10.459, 15.93], [9.252, 10.16, 19.353], [7.034, 7.17, 16.947], [5.476, 2.499, 19.734], [5.286, 0.841, 23.296], [10.539, 8.57, 21.534], [3.539, 8.571, 21.534], [1.873, 2.129, 19.694], [8.789, 7.458, 21.819], [3.301, 6.555, 19.032], [0.457, 6.039, 14.218], [5.288, 7.458, 21.82], [3.54, 4.794, 22.927], [2.225, 4.568, 18.396], [1.79, 6.089, 23.295], [4.672, 9.177, 16.544], [5.718, 8.366, 18.116], [0.461, 0.968, 14.43], [4.486, 4.791, 19.139], [0.459, 10.338, 16.289], [2.495, 6.719, 16.971], [8.79, 3.651, 23.351], [8.97, 10.411, 15.718], [10.536, 6.041, 21.339], [10.508, 3.472, 13.682], [8.789, 2.208, 21.826], [8.492, 4.336, 16.01], [1.789, 3.648, 23.354], [3.532, 0.792, 21.34], [7.412, 4.526, 18.309], [3.539, 6.043, 21.34], [10.535, 0.792, 21.341], [3.638, 3.023, 19.138], [5.289, 8.898, 23.348], [7.036, 0.792, 21.34], [6.61, 5.228, 16.435], [7.438, 1.739, 17.324], [1.786, 0.84, 23.299], [7.041, 6.042, 21.337], [7.042, 3.321, 21.537], [3.538, 10.046, 22.925], [8.894, 5.148, 14.085], [1.55, 10.104, 13.293], [1.756, 4.422, 14.42], [3.626, 8.486, 18.626], [4.655, 6.368, 17.004], [5.187, 1.311, 15.236], [3.509, 6.316, 16.337], [3.164, 3.046, 14.876], [8.986, 7.47, 14.428], [6.699, 9.64, 14.955], [6.321, 4.764, 19.854], [3.48, 5.832, 15.169], [1.118, 4.291, 16.471], [3.738, 1.965, 17.386], [4.945, 5.268, 13.502], [5.329, 3.713, 16.238], [6.738, 5.554, 14.54], [1.112, 4.388, 17.717], [0.728, 8.835, 14.841], [4.628, 9.886, 14.754], [10.528, 4.287, 18.4]]}, "run_times": ["melt and quench of 2 cells with the learned potential PET-MAD, 64 runs (165 atoms): 2,082 to 5,912 s each on 4 vCPUs (AMD EPYC, Intel Xeon).", "r²SCAN relaxation, 128 runs (165 atoms): 123 to 1,053 s each on 16 vCPUs (AMD EPYC, Intel Xeon).", "HSE06 single point, 4 runs (165 atoms): 531 to 640 s each on 16 vCPUs (AMD EPYC, Intel Xeon)."]}